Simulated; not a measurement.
{"formula": "ZrVO4", "space_group": "P2/c", "property": "relaxed structure and formation energy", "method": {"name": "r²SCAN+U (U = 1 eV on V)", "program": "dft", "known_error": "On oxides and halides with a U in our tests, it missed measured formation enthalpies by 0.03 eV per atom and volumes by 1% on average. Its competing phases and elements may have used any of our builds. Put on one zero, their energies agreed within 0.13 meV per atom in nine of ten, but about one magnetic run in fifty ended in another state."}, "notes": ["A learned potential took the relaxation's first steps, and DFT finished it. No distortion of lower symmetry was looked for, except any that an order of spins or orbitals brings, so the crystal may be unstable against one.", "The hull is built from a list of measured and predicted phases of these elements, in the same method. Most of those were relaxed by a learned potential and then loosely by DFT, which in a few left the potential's cell as it was.", "The energies of the metals with a U, and of O₂, F₂ and Cl₂, each have a shift that is fitted to measured formation enthalpies.", "A label such as O1 counts that element's sites, in the structure's order.", "The formation energy is relative to ω-Zr (not its usual form), V's fitted energy and O₂'s fitted energy.", "Our list of phases has no other structure of this formula, so none was compared.", "Its gap is called direct or indirect in the zone of the magnetic cell, which is twice as large as the crystal's primitive cell and folds its bands.", "In our tests on six oxides and oxyhalides of Ti or V with one d electron, the gap in r²SCAN with a U was 0.1 to 0.7 eV too narrow in three, but about 0.8 too wide in the three whose measured gaps are only 0.1 to 0.2 eV.", "r²SCAN+U can choose the wrong magnetic order, or give one to a crystal that really has none.", "A U can give moments to a compound with one d electron that really has none, as it does the metal SrVO₃, and VO₂, whose ions really pair."], "caution": "Some of these results are doubtful; see the notes after them.", "structure": {"cell": {"a": 4.865, "b": 5.153, "c": 5.022, "beta": 97}, "sites": [["Zr", "2e", 0, 0.2387, 0.25], ["V", "2f", 0.5, 0.6963, 0.25], ["O", "4g", 0.2377, 0.0811, 0.5958], ["O", "4g", 0.2548, 0.4345, 0.9836]], "relaxed_in": "r²SCAN+U (U = 1 eV on V)", "before_relaxation": {"source": "a calculated one from the Alexandria database", "space_group": "P2/c", "cell": {"a": 4.942, "b": 5.232, "c": 5.081, "beta": 97.31}, "sites": [["Zr", "2e", 0, 0.2367, 0.25], ["V", "2f", 0.5, 0.6925, 0.25], ["O", "4g", 0.2362, 0.0818, 0.5961], ["O", "4g", 0.2561, 0.4339, 0.9901]]}}, "values": {"formation_energy_eV_per_atom": -3.147, "energy_above_hull_meV_per_atom": 5, "band_gap_eV": 1.36, "gap_is_direct": false, "least_direct_gap_eV": 1.43, "density_g_per_cm3": 5.48, "volume_Å3_per_atom": 10.41, "magnetic_order": "antiferromagnetic", "kind_of_order_is_decided_in_this_method": true, "net_moment_μB_per_formula_unit": 0.0, "dimensions_of_bonding": 3, "is_polar": false, "nearest_neighbours_Å": {"V–O": 1.82, "Zr–O": 2.13}, "neighbours": {"Zr": "8 O at 2.13 to 2.32 Å", "V": "6 O (2 at 1.82, 2 at 1.90 and 2 at 2.15 Å)", "O1": "1 V at 1.82 Å and 2 Zr at 2.13 and 2.21 Å", "O2": "2 V at 1.90 and 2.15 Å and 2 Zr at 2.18 and 2.32 Å"}, "shortest_distances_of_other_pairs_Å": {"V–V": 3.22, "Zr–V": 3.29, "Zr–Zr": 3.51}, "lowest_mixture_of_other_formulas": [{"formula": "ZrO2", "space_group": "P2_1/c", "share_of_atoms": 0.5, "formation_energy_eV_per_atom": -3.841, "structure_is_from": "the Materials Project"}, {"formula": "VO2", "space_group": "P2_1/c", "share_of_atoms": 0.5, "formation_energy_eV_per_atom": -2.465, "structure_is_from": "our own calculations"}], "energy_above_that_mixture_meV_per_atom": 5}, "notes_on_the_results": {"notes": ["Through its 8 O, Zr shares edges with 4 Zr and 4 V, and corners with 4 V. Through its 6 O, V shares edges with 4 Zr and 2 V, and corners with 4 Zr.", "The relaxed crystal is itself among the listed phases, one from Alexandria.", "Occupations of the d shells' natural orbitals, out of 1 for each spin, with U = 1 eV on V: V, majority 0.98, 0.32 × 2, 0.24, 0.21 and minority 0.29 × 2, 0.19 × 2, 0.11.", "The electrons with a U may settle in several states, and this is the lowest that a search found in this cell."]}, "run_times": {"relaxation_and_ground_state": ["The learned potential PET-OMat, first guess at the structure, which DFT may not use (12 atoms): 8 s on 4 vCPUs (Intel Xeon).", "r²SCAN+U single point, 14 runs: from 7 s (12 atoms, 90 k-points, spin-polarised) to 49 s (24 atoms, 144 k-points, spin-polarised) on 4 vCPUs, summing to 4.6 min.", "r²SCAN+U single point, 10 runs (24 atoms, spin-polarised, light settings): from 10 s to 17 s (both of those: 72 k-points) on 16 vCPUs, summing to 2.1 min.", "r²SCAN+U search for the lowest filling of the orbitals, 2 runs (spin-polarised, light settings): 6 s (12 atoms, 3×3×3 k-mesh) and 18 s (24 atoms, 12 k-points) on 4 vCPUs.", "r²SCAN+U relaxation (12 atoms, 144 k-points, spin-polarised, 8 steps): 53 s on 4 vCPUs (Intel Xeon Platinum 8375C).", "r²SCAN+U single point with band energies (24 atoms, 144 k-points, bands at 90 k-points, spin-polarised): 25 s on 16 vCPUs (AMD EPYC).", "r²SCAN+U single point with band energies (24 atoms, 144 k-points, bands at 10 k-points, spin-polarised): 41 s on 4 vCPUs (Intel Xeon 6975P-C).", "Together these used 67 vCPU-minutes."]}}